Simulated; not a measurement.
{"series": "H*, on the clean faces of conductors", "what_changes": "the face", "about": "These values are gathered from the members' own records, and the series may have further members that aren't given here. A pair of members is compared in the methods that have both. The methods disagree on it if two put it in opposite orders, each by more than any stated margin, and it's otherwise too close to tell if one is within that margin. Signs are counted likewise. A percentage is null where the mean size is within the margin. Agreement between methods doesn't show that they're right.", "quantities": [{"quantity": "the energy of 0.5 H2(g) → H*, in eV", "methods_and_checks": ["Plane-wave PAW DFT. rev-vdW-DF2 made the structures and vibrations, from starts that learned potentials proposed, and r²SCAN+rVV10, optB88-vdW and RPBE are single points on those structures. optB88-vdW is close kin to rev-vdW-DF2, so their agreement shows little, and RPBE has no dispersion, so it binds large fragments too weakly. A star marks what is adsorbed. Each fragment is alone in its cell on a clean face, where a film that grows is crowded and rough. Energies are electronic, with no zero-point energy unless they say so. Against 9 binding energies of H, O and small molecules on Ru, Rh and Ir, derived from measurements, the mean absolute error was 0.33 eV (29% of the mean size) in rev-vdW-DF2, 0.49 (43%) in r²SCAN+rVV10, 0.33 (29%) in optB88-vdW and 0.29 (25%) in RPBE. In rev-vdW-DF2, all of them were too strong. RPBE's error is mostly that of NH₃ and two alkanes, which it binds too weakly or not at all. In rev-vdW-DF2, 7 differences between them of over 0.2 eV (0.61 on average) were 25% off, and 100% had the right sign. So rev-vdW-DF2 missed our pass mark (0.2 eV and 25%, with differences under 50% off and 85% right in sign). Trends between faces are barely tested. No measured case had a halogen, a precursor or a large ligand, or was on Mo or a compound."], "members": [{"member": "Al₃Sc(111)", "rev-vdW-DF2": -0.43, "r²SCAN+rVV10": -0.51, "optB88-vdW": -0.43, "RPBE": -0.3}, {"member": "Al₃Ta(110)", "rev-vdW-DF2": 0.06, "r²SCAN+rVV10": 0.05, "optB88-vdW": 0.05, "RPBE": 0.14}, {"member": "Al₃Ti(110)", "rev-vdW-DF2": -0.15, "r²SCAN+rVV10": -0.18, "optB88-vdW": -0.14, "RPBE": 0.01}, {"member": "C49-TiSi₂(021)", "rev-vdW-DF2": -0.41, "r²SCAN+rVV10": -0.52, "optB88-vdW": -0.39, "RPBE": -0.28}, {"member": "C54-TiSi₂(111)", "rev-vdW-DF2": -0.26, "r²SCAN+rVV10": -0.31, "optB88-vdW": -0.25, "RPBE": -0.13}, {"member": "C54-TiSi₂(131)", "rev-vdW-DF2": -0.24, "r²SCAN+rVV10": -0.26, "optB88-vdW": -0.22, "RPBE": -0.1}, {"member": "Co(0001)", "rev-vdW-DF2": -0.55, "r²SCAN+rVV10": -0.64, "optB88-vdW": -0.5, "RPBE": -0.4}, {"member": "CoAl(110)", "rev-vdW-DF2": -0.74, "r²SCAN+rVV10": -0.85, "optB88-vdW": -0.68, "RPBE": -0.6}, {"member": "CoSi(100)", "rev-vdW-DF2": -0.22, "r²SCAN+rVV10": -0.29, "optB88-vdW": -0.19, "RPBE": -0.12}, {"member": "CoSi₂(110)", "rev-vdW-DF2": -0.26, "r²SCAN+rVV10": -0.41, "optB88-vdW": -0.23, "RPBE": -0.14}, {"member": "CoSi₂(111)", "rev-vdW-DF2": -0.35, "r²SCAN+rVV10": -0.5, "optB88-vdW": -0.31, "RPBE": -0.27}, {"member": "CsCl-type RuSi(110)", "rev-vdW-DF2": -0.22, "r²SCAN+rVV10": -0.28, "optB88-vdW": -0.19, "RPBE": -0.09}, {"member": "Cu(111)", "rev-vdW-DF2": -0.2, "r²SCAN+rVV10": -0.36, "optB88-vdW": -0.16, "RPBE": -0.08}, {"member": "D0₂₃-ZrAl₃(110)", "rev-vdW-DF2": -0.28, "r²SCAN+rVV10": -0.32, "optB88-vdW": -0.28, "RPBE": -0.18}, {"member": "HfN(100)", "rev-vdW-DF2": -0.36, "r²SCAN+rVV10": -0.57, "optB88-vdW": -0.45, "RPBE": -0.36}, {"member": "HfSi(210)", "rev-vdW-DF2": -0.23, "r²SCAN+rVV10": -0.27, "optB88-vdW": -0.21, "RPBE": -0.07}, {"member": "Ir(100)", "rev-vdW-DF2": -0.64, "r²SCAN+rVV10": -0.79, "optB88-vdW": -0.6, "RPBE": -0.51}, {"member": "Ir(111)", "rev-vdW-DF2": -0.5, "r²SCAN+rVV10": -0.62, "optB88-vdW": -0.47, "RPBE": -0.37}, {"member": "Ir(211)", "rev-vdW-DF2": -0.77, "r²SCAN+rVV10": -0.91, "optB88-vdW": -0.71, "RPBE": -0.65}, {"member": "IrAl(110)", "rev-vdW-DF2": -0.62, "r²SCAN+rVV10": -0.73, "optB88-vdW": -0.57, "RPBE": -0.52}, {"member": "IrSi(011)", "rev-vdW-DF2": -0.36, "r²SCAN+rVV10": -0.53, "optB88-vdW": -0.29, "RPBE": -0.23}, {"member": "MnP-type RhSi(011)", "rev-vdW-DF2": -0.29, "r²SCAN+rVV10": -0.37, "optB88-vdW": -0.31, "RPBE": -0.22}, {"member": "Mo(110)", "rev-vdW-DF2": -0.7, "r²SCAN+rVV10": -0.81, "optB88-vdW": -0.67, "RPBE": -0.58}, {"member": "Mo(111)", "rev-vdW-DF2": -0.56, "r²SCAN+rVV10": -0.68, "optB88-vdW": -0.55, "RPBE": -0.46}, {"member": "Mo(321)", "rev-vdW-DF2": -0.77, "r²SCAN+rVV10": -0.9, "optB88-vdW": -0.75, "RPBE": -0.69}, {"member": "Mo₃Si(110)", "rev-vdW-DF2": -0.09, "r²SCAN+rVV10": -0.14, "optB88-vdW": -0.02, "RPBE": 0.07}, {"member": "Mo₅Si₃(110)", "rev-vdW-DF2": -0.54, "r²SCAN+rVV10": -0.61, "optB88-vdW": -0.52, "RPBE": -0.42}, {"member": "NbSi₂(10-12)", "rev-vdW-DF2": -0.45, "r²SCAN+rVV10": -0.54, "optB88-vdW": -0.42, "RPBE": -0.32}, {"member": "Ni(111)", "rev-vdW-DF2": -0.54, "r²SCAN+rVV10": -0.6, "optB88-vdW": -0.49, "RPBE": -0.38}, {"member": "NiAl(100)", "rev-vdW-DF2": -0.52, "r²SCAN+rVV10": -0.58, "optB88-vdW": -0.56, "RPBE": -0.42}, {"member": "NiAl(110)", "rev-vdW-DF2": -0.31, "r²SCAN+rVV10": -0.45, "optB88-vdW": -0.25, "RPBE": -0.18}, {"member": "NiSi(010)", "rev-vdW-DF2": -0.45, "r²SCAN+rVV10": -0.61, "optB88-vdW": -0.45, "RPBE": -0.33}, {"member": "NiSi(111)", "rev-vdW-DF2": -0.61, "r²SCAN+rVV10": -0.74, "optB88-vdW": -0.61, "RPBE": -0.53}, {"member": "NiSi₂(111)", "rev-vdW-DF2": -0.28, "r²SCAN+rVV10": -0.42, "optB88-vdW": -0.3, "RPBE": -0.22}, {"member": "Ni₂Al₃(10-11)", "rev-vdW-DF2": -0.43, "r²SCAN+rVV10": -0.48, "optB88-vdW": -0.47, "RPBE": -0.36}, {"member": "Pt(111)", "rev-vdW-DF2": -0.46, "r²SCAN+rVV10": -0.61, "optB88-vdW": -0.38, "RPBE": -0.3}, {"member": "PtSi(011)", "rev-vdW-DF2": -0.64, "r²SCAN+rVV10": -0.82, "optB88-vdW": -0.64, "RPBE": -0.59}, {"member": "Rh(100)", "rev-vdW-DF2": -0.52, "r²SCAN+rVV10": -0.64, "optB88-vdW": -0.48, "RPBE": -0.37}, {"member": "Rh(111)", "rev-vdW-DF2": -0.52, "r²SCAN+rVV10": -0.64, "optB88-vdW": -0.46, "RPBE": -0.37}, {"member": "Rh(211)", "rev-vdW-DF2": -0.56, "r²SCAN+rVV10": -0.68, "optB88-vdW": -0.52, "RPBE": -0.43}, {"member": "RhAl(110)", "rev-vdW-DF2": -0.49, "r²SCAN+rVV10": -0.6, "optB88-vdW": -0.43, "RPBE": -0.37}, {"member": "Ru(0001)", "rev-vdW-DF2": -0.62, "r²SCAN+rVV10": -0.73, "optB88-vdW": -0.56, "RPBE": -0.47}, {"member": "Ru(10-11)", "rev-vdW-DF2": -0.67, "r²SCAN+rVV10": -0.8, "optB88-vdW": -0.61, "RPBE": -0.53}, {"member": "Ru(10-15)", "rev-vdW-DF2": -0.64, "r²SCAN+rVV10": -0.76, "optB88-vdW": -0.61, "RPBE": -0.53}, {"member": "RuAl(100)", "rev-vdW-DF2": -0.19, "r²SCAN+rVV10": -0.1, "optB88-vdW": -0.25, "RPBE": -0.16}, {"member": "RuAl(110)", "rev-vdW-DF2": -0.65, "r²SCAN+rVV10": -0.8, "optB88-vdW": -0.6, "RPBE": -0.53}, {"member": "ScSi(010)", "rev-vdW-DF2": -0.38, "r²SCAN+rVV10": -0.43, "optB88-vdW": -0.41, "RPBE": -0.3}, {"member": "TaSi₂(10-12)", "rev-vdW-DF2": -0.36, "r²SCAN+rVV10": -0.46, "optB88-vdW": -0.33, "RPBE": -0.22}, {"member": "TiN(100)", "rev-vdW-DF2": 0.25, "r²SCAN+rVV10": 0.09, "optB88-vdW": 0.19, "RPBE": 0.31}, {"member": "TiSi(210)", "rev-vdW-DF2": -0.24, "r²SCAN+rVV10": -0.28, "optB88-vdW": -0.21, "RPBE": -0.08}, {"member": "Ti₅Si₃(0001)", "note": "It has no spin in r²SCAN+rVV10, which would make the slab a stronger magnet. Its energy includes rev-vdW-DF2's change with spin less the clean slab's, of -0.03 eV. It had the program's warning on its electronic state: changed order, unconfirmed state.", "rev-vdW-DF2": -1.34, "r²SCAN+rVV10": -1.46, "optB88-vdW": -1.32, "RPBE": -1.17}, {"member": "W(110)", "rev-vdW-DF2": -0.73, "r²SCAN+rVV10": -0.89, "optB88-vdW": -0.68, "RPBE": -0.63}, {"member": "ZrSi₂(021)", "rev-vdW-DF2": -0.56, "r²SCAN+rVV10": -0.66, "optB88-vdW": -0.54, "RPBE": -0.43}, {"member": "hexagonal MoSi₂(10-11)", "rev-vdW-DF2": -0.44, "r²SCAN+rVV10": -0.56, "optB88-vdW": -0.43, "RPBE": -0.31}, {"member": "tetragonal MoSi₂(110)", "rev-vdW-DF2": -0.23, "r²SCAN+rVV10": -0.24, "optB88-vdW": -0.22, "RPBE": -0.09}, {"member": "tetragonal MoSi₂(112)", "rev-vdW-DF2": -0.52, "r²SCAN+rVV10": -0.62, "optB88-vdW": -0.54, "RPBE": -0.47}, {"member": "tetragonal WSi₂(112)", "rev-vdW-DF2": -0.57, "r²SCAN+rVV10": -0.68, "optB88-vdW": -0.58, "RPBE": -0.52}, {"member": "β-Mo₂N(001)", "rev-vdW-DF2": -0.47, "r²SCAN+rVV10": -0.49, "optB88-vdW": -0.4, "RPBE": -0.29}, {"member": "γ-TiAl(110)", "rev-vdW-DF2": -0.57, "r²SCAN+rVV10": -0.64, "optB88-vdW": -0.55, "RPBE": -0.4}, {"member": "δ-Ni₂Si(100)", "rev-vdW-DF2": -0.27, "r²SCAN+rVV10": -0.34, "optB88-vdW": -0.22, "RPBE": -0.18}, {"member": "ε-TaN(10-11)", "rev-vdW-DF2": -0.96, "r²SCAN+rVV10": -1.04, "optB88-vdW": -0.95, "RPBE": -0.8}, {"member": "η₂-CuAl(001)", "rev-vdW-DF2": -0.21, "r²SCAN+rVV10": -0.19, "optB88-vdW": -0.26, "RPBE": -0.12}, {"member": "θ-CuAl₂(001)", "rev-vdW-DF2": -0.09, "r²SCAN+rVV10": -0.07, "optB88-vdW": -0.14, "RPBE": -0.03}, {"member": "θ-CuAl₂(101)", "rev-vdW-DF2": -0.25, "r²SCAN+rVV10": -0.41, "optB88-vdW": -0.23, "RPBE": -0.17}], "agreement": {"margin": 0.05, "all methods but RPBE": {"on_each_member's_sign": {"agree": 62, "disagree": 0, "too_close_to_tell": 2}, "on_each_pair's_order": {"agree": 1552, "disagree": 21, "too_close_to_tell": 443}}, "all methods": {"on_each_member's_sign": {"agree": 60, "disagree": 1, "too_close_to_tell": 3}, "on_each_pair's_order": {"agree": 1541, "disagree": 25, "too_close_to_tell": 450}}, "r²SCAN+rVV10 against rev-vdW-DF2": {"on_each_member's_sign": {"agree": 63, "disagree": 0, "too_close_to_tell": 1}, "on_each_pair's_order": {"agree": 1639, "disagree": 3, "too_close_to_tell": 374}, "mean_difference": -0.0955, "mean_absolute_difference_as_percent_of_the_mean_size": 22.1, "mean_absolute_difference_in_changes_between_members_as_percent_of_their_mean_size": 23.3}, "optB88-vdW against rev-vdW-DF2": {"on_each_member's_sign": {"agree": 62, "disagree": 0, "too_close_to_tell": 2}, "on_each_pair's_order": {"agree": 1616, "disagree": 1, "too_close_to_tell": 399}, "mean_difference": 0.0191, "mean_absolute_difference_as_percent_of_the_mean_size": 7.7, "mean_absolute_difference_in_changes_between_members_as_percent_of_their_mean_size": 15.4}, "RPBE against rev-vdW-DF2": {"on_each_member's_sign": {"agree": 61, "disagree": 1, "too_close_to_tell": 2}, "on_each_pair's_order": {"agree": 1643, "disagree": 3, "too_close_to_tell": 370}, "mean_difference": 0.115, "mean_absolute_difference_as_percent_of_the_mean_size": 25.5, "mean_absolute_difference_in_changes_between_members_as_percent_of_their_mean_size": 16.2}}}]}